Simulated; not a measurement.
{"what": "Modifying a surface, as before an etch: added H, on bare RuAl(110)", "coverage": "4 H atoms in the cell, which is 4.0 per nm², or 1/2 for each (1×1) cell of the unreconstructed face", "series": "The coverage changes, through 1, 4, 8, 12, 16 and 24 in the cell.", "method": "Plane-wave PAW DFT in our DFT code, with a smooth cutoff centred on 570 eV, a Γ-centred 3×3 mesh, a dipole correction, and Gaussian smearing of 0.2 eV, extrapolated to zero. Slabs and gases were relaxed in r²SCAN+rVV10. RPBE and rev-vdW-DF2 are single points on the r²SCAN+rVV10 structures and lattice, and of those only rev-vdW-DF2 has dispersion. The cell keeps the untreated lattice, so a modified layer can be strained. Energies have no zero-point, thermal or spin–orbit terms, and none is a barrier. Each slab's energy had a search for lower electronic states, spin-polarised ones included. Each gas is the lowest of a few shapes, in each functional's own lowest spin, which needn't be the measured ground state.", "starting_surface": "Al₃₂Ru₃₂, over 100.2 Å². The slab was cut from the bulk crystal, with 4 atomic layers. The lowest 2 are held at the bulk's places. In r²SCAN+rVV10 this slab is slightly lower with weak magnetic moments, which may be an artefact of the functional.", "search": "Basin hopping with short anneals, on the learned potentials PET-MAD-XS and PET-MAD-S (1.6), which have no spin, tried 7,384 structures, with the added atoms on the surface, in its bonds and beneath it. The lowest structures with other added elements were also tried here, first on a learned potential. The surface's own atoms could move, but none was added or lost. A structure didn't count if a molecule had come off (but for a hydride that hydrogen bonds hold), if two like added atoms had bonded, if one lay among the held atoms, or if it stood over 6 Å above the starting top. DFT calculated 16 of them and relaxed 4, with PET-MAD-S choosing the optimiser's steps. The lowest in this cell needn't be the real surface's form, nor one that it can reach.", "known_errors": "This kind's check against measurements passed for structures, and missed for energies and levels. In r²SCAN+rVV10, 25 bond lengths of adatoms on metals, Si and Ge were off by a mean 1.3% (0.03 Å), and the commonest site was right in all 30 layers, though for I on Ni(100) the lowest structure was a rebuilt one, and not the measured overlayer. It overbound H, O, Cl and I on metals by a mean 12% of the bond to the free atom (0.41 eV in 14 cases, against a mark of 8%), and by 28% in the four with a halogen. On those 14, rev-vdW-DF2 erred by 12% and RPBE by 5%. They take the lowest calculated coverage, which can be below the measured one. In r²SCAN+rVV10, eight changes of a work function, ionisation energy or electron affinity were off by a mean 38% (0.51 eV, against a mark of 25%), and 11 of 12 measured signs were right. The largest error was 87% (2.6 eV), for O on diamond, where the search found a rebuilt layer that the real surface needn't have. Against nine measured enthalpies of reactions among main-group gases, the bare electronic energies were off by a mean 2% (0.16 eV) in r²SCAN+rVV10, 8% in RPBE, 5% in rev-vdW-DF2 and 2% in HSE06. Against four of tungsten's fluorides, which also lack spin–orbit coupling, r²SCAN+rVV10 overbound by a mean 7% (0.9 eV). Removal energies haven't been checked against measurements, and aren't etch rates. They can jump by several eV between coverages, with how well the hole heals. Of about 1,600 whose remaining atoms another calculation also reached, a fifth were over 10% lower with the rest in its lowest known form. RPBE's removal energies can be far below the others'. In one test each on Si, TiN and HfO₂, relaxing the slabs in RPBE at its own volume raised them by 1, 5 and 19% (up to 0.65 eV), which closed under a fifth of that difference. A second search, twice as hard and from another seed, ended over 0.05 eV a cell above or below the first in 3 of 78 plain overlayers, and in 33 of 76 rebuilt layers. Those 33 differed by a median 3% of the mean reaction energy (0.04 eV), and four by over 10%. On the same structures and one k-point, VASP differed from our DFT code by a mean 0.7% in both 173 reaction energies (0.01 eV) and 100 removal energies (0.03 eV).", "doubts": ["Some of these results are doubtful; see the notes after them."], "lowest_structure_in_r²SCAN+rVV10": "The added atoms lie on the surface, and break none of its back bonds.", "reaction_energies_eV (negative is downhill)": [{"reaction": "1/2 H₂(g) → H(surface)", "mean_from_the_starting_surface": {"r²SCAN+rVV10": -0.82, "RPBE": -0.55, "rev-vdW-DF2": -0.68}, "methods_on_its_sign": "they agree", "mean_from_1_to_4_in_the_cell": {"r²SCAN+rVV10": -0.83, "RPBE": -0.57, "rev-vdW-DF2": -0.69}}, {"reaction": "H(g) → H(surface)", "mean_from_the_starting_surface": {"r²SCAN+rVV10": -3.15, "RPBE": -2.84, "rev-vdW-DF2": -3.11}, "methods_on_its_sign": "they agree"}], "taking_off_an_atom": {"about": "The energy to take one atom of the surface into the gas, alone or with ligands from within 5 Å. PET-MAD-S ranked up to 12 unlike atoms that have enough within that reach, mostly with only their own and the nearest others, and DFT relaxed what the easiest of those left behind. That had no further search, so each value is an upper bound on its reaction's energy in this cell. A lone atom was taken from a modified site. Bonds and moves are net changes, since a like atom can drop into the hole. Only these products were tried.", "from_this_surface": [{"leaves_as": "Ru(g)", "its_unpaired_electrons_in_r²SCAN+rVV10": 4, "energy_eV": {"r²SCAN+rVV10": 7.42, "RPBE": 6.72, "rev-vdW-DF2": 7.76}, "methods_on_the_sign": "they agree", "bonds_cut": {"Al–Ru": 6, "Ru–H": 1}, "atoms_tried": 1, "largest_move_of_the_rest_Å": 0.14, "doubts": ["Some of these results are doubtful; see the notes after them."], "notes_on_the_results": {"doubts": ["It's magnetic in r²SCAN+rVV10 (3.1 μB over all atoms) but hardly or not at all in RPBE, so that may be r²SCAN's known excess of magnetism."]}}, {"leaves_as": "AlH₃(g)", "its_unpaired_electrons_in_r²SCAN+rVV10": 0, "energy_eV": {"r²SCAN+rVV10": 7.23, "RPBE": 6.05, "rev-vdW-DF2": 6.72}, "methods_on_the_sign": "they agree", "bonds_cut": {"Al–Ru": 6, "Ru–H": 6}, "its_ligands": "It had none of its 3 ligands, and took 3 from other atoms.", "atoms_tried": 1, "largest_move_of_the_rest_Å": 0.25, "doubts": ["Some of these results are doubtful; see the notes after them."], "notes_on_the_results": {"doubts": ["It's magnetic in r²SCAN+rVV10 (9.6 μB over all atoms) but hardly or not at all in RPBE, so that may be r²SCAN's known excess of magnetism.", "In RPBE the program warned of: unconfirmed state."]}}], "from_the_starting_surface": [{"leaves_as": "Ru(g)", "its_unpaired_electrons_in_r²SCAN+rVV10": 4, "energy_eV": {"r²SCAN+rVV10": 7.37, "RPBE": 6.73, "rev-vdW-DF2": 7.73}, "methods_on_the_sign": "they agree", "bonds_cut": {"Al–Ru": 6}, "atoms_tried": 1, "largest_move_of_the_rest_Å": 0.07, "doubts": ["Some of these results are doubtful; see the notes after them."], "notes_on_the_results": {"doubts": ["It's magnetic in r²SCAN+rVV10 (4.3 μB over all atoms) but hardly or not at all in RPBE, so that may be r²SCAN's known excess of magnetism."]}}]}, "the_modified_layer": {"about": "All in r²SCAN+rVV10, as means over each group. For the surface's own atoms, two numbers are the values before and after the modification. Bonds are judged by distance. A back bond joins two of the starting surface's atoms, other than H and terminal groups, and counts as broken once it's 25% longer or another atom has gone into it. ICOHP (more negative for a stronger covalent bond, and not a bond energy) and the bond order ICOBI come from our DFT code's own, still provisional projection, and compare only between bonds of the same elements. Bader's charges are left out where their basins are in doubt. Löwdin's depend on the projection, and show only trends.", "added_atoms": [{"atoms": "4 H, bonded to 2 Ru", "height_over_those_Å": 0.91, "Bader_charge_e": -0.41, "Löwdin_charge_e": -0.08, "H–Ru": {"length_Å": 1.807, "ICOHP_eV": -1.84, "ICOBI": 0.26}}], "lowest_and_highest_added_atom_over_the_starting_top_Å": [0.96, 0.96], "mean_distance_to_the_nearest_like_added_atom_Å": {"H": 4.21}, "the_surface's_atoms": [{"atoms": "8 Ru, bonded to 1 H of the added atoms", "rise_Å": 0.05, "Bader_charge_e": [-1.83, -1.69], "change_of_Löwdin_charge_e": 0.0, "size_of_the_Hirshfeld_moment_μB": [0.3, 0.01], "back_bonds_an_atom": {"before": 6.0, "kept": 6.0}, "kept_back_bonds": {"to": "Al", "length_Å": [2.577, 2.588], "ICOHP_eV": [-1.94, -1.86], "ICOBI": [0.367, 0.34]}}], "broken_back_bonds_in_the_cell": 0, "the_cell's_net_and_summed_absolute_moments_μB": {"before": [0.01, 6.2], "after": [2.75, 3.2], "note": "3.0 of that last sum lies on the held atoms at the slab's back, and not in the modified layer."}}, "levels_eV": {"work_function_before_and_after": {"r²SCAN+rVV10": [4.83, 4.81], "RPBE": [4.58, 4.6], "rev-vdW-DF2": [4.93, 4.95]}, "its_change": {"r²SCAN+rVV10": -0.02, "RPBE": 0.01, "rev-vdW-DF2": 0.02}}, "other_structures": {"others_that_r²SCAN+rVV10_relaxed_to_within_0.01_to_0.2_eV_a_cell": 2, "some_with_other_sites_or_bonds (which needn't be the next lowest)": [{"r²SCAN+rVV10_energy_above_this_one_eV_a_cell": 0.03, "added_atoms": "4 H bonded to 1 Al and 2 Ru. Broken bonds of the surface's own: 0."}, {"r²SCAN+rVV10_energy_above_this_one_eV_a_cell": 1.22, "added_atoms": "2 H bonded to 1 Al and 2 Ru; 1 H bonded to 2 Al and 2 Ru, with at least one of those over 0.6 Å above it; 1 H bonded to 2 Ru. Broken bonds of the surface's own: 0."}]}, "structure": {"about": "Relaxed in r²SCAN+rVV10, in Cartesian Å, and without its 32 deepest atoms.", "cell": [[11.907, 0.0, 0.0], [-5.954, 8.42, 0.0], [0.0, 0.0, 26.0]], "added": ["H 1.49 3.85 9.25", "H 7.44 3.85 9.25", "H 1.49 8.06 9.25", "H -4.47 8.06 9.25"], "others": ["Ru -2.94 4.20 8.34", "Ru 3.01 4.20 8.34", "Ru -0.03 8.41 8.34", "Ru 5.92 4.20 8.34", "Ru 5.92 8.41 8.34", "Ru -0.03 4.20 8.34", "Ru -2.94 8.41 8.34", "Ru 3.01 8.41 8.34", "Al -1.49 6.30 8.26", "Al 4.46 2.09 8.26", "Al 4.47 6.30 8.26", "Al 10.42 2.09 8.26", "Al 1.49 2.08 8.23", "Al 7.44 2.08 8.23", "Al 7.44 6.29 8.23", "Al 1.49 6.29 8.23", "Al -4.47 8.42 6.22", "Al 1.49 8.42 6.22", "Al 7.44 4.21 6.22", "Al 1.49 4.21 6.22", "Al 4.47 4.21 6.19", "Al 4.47 8.42 6.19", "Al -1.49 4.21 6.19", "Al -1.49 8.42 6.19", "Ru 0.00 6.31 6.18", "Ru 5.96 2.10 6.18", "Ru 5.96 6.31 6.18", "Ru 0.00 2.10 6.18", "Ru 2.97 2.10 6.18", "Ru 2.97 6.31 6.18", "Ru 8.93 2.10 6.18", "Ru -2.98 6.31 6.18"]}, "notes_on_the_results": {"doubts": ["It's magnetic in r²SCAN+rVV10 (3.2 μB over all atoms) but hardly or not at all in RPBE, so that may be r²SCAN's known excess of magnetism.", "Of the starting surface: It's magnetic in r²SCAN+rVV10 (6.2 μB over all atoms) but hardly or not at all in RPBE, so that may be r²SCAN's known excess of magnetism."]}, "run_times": ["r²SCAN+rVV10 relaxation of the starting surface in our DFT code, with other functionals' single points (64 atoms): 1,956 s on 16 vCPUs (AMD EPYC).", "r²SCAN+rVV10 relaxations of a gas in our DFT code, with other functionals' single points, 4 runs (1 to 4 atoms): 29 to 407 s each on 8 vCPUs (AMD EPYC).", "relaxations with the treatment undone, on the learned potential PET-MAD-S (1.6): 14 s on 32 vCPUs (Intel Xeon).", "r²SCAN+rVV10 relaxations of the surfaces that products leave behind, in our DFT code, with other functionals' single points, 2 runs (63 to 64 atoms): 566 to 4,862 s each on 32 vCPUs (AMD EPYC, Intel Xeon).", "basin hopping on the learned potentials PET-MAD-XS and PET-MAD-S (1.6), 2 runs (68 atoms): 511 to 683 s each on 16 vCPUs (Intel Xeon).", "r²SCAN+rVV10 relaxations of a coverage's candidates in our DFT code, with other functionals' single points (68 atoms): 3,035 s on 32 vCPUs (AMD EPYC).", "relaxations with a learned potential, and not DFT (68 atoms): 1 s on one shared H100."]}